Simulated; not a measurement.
{"formula": "Sc2InGa", "space_group": "Pmma", "property": "Bader charges", "method": {"name": "r²SCAN, with Bader's analysis of the density", "program": "our DFT code", "known_error": "In our tests on over 100 crystals, our DFT code's and VASP's mean charges of an element differed by 0.01 e in the median, and by about 0.3 e at most, in perchlorates, where our DFT code's match a calculation with all the electrons."}, "notes": ["A Bader charge is not an oxidation state: in a salt it's usually smaller, and in an alloy it also counts how the atoms share the space.", "Our own script averages the atoms' charges, and gives any maximum of the density on a bond between two like atoms of a non-metal or metalloid to those atoms.", "Electrons between the atoms, as in an electride, count as an atom's unless the density has a maximum there."], "caution": "The crystal's structure or ground state is in some doubt; see the notes after the results.", "values": {"mean_charges_e": {"Sc": 1.34, "In": -1.21, "Ga": -1.46}, "mean_basin_volumes_Å3": {"Sc": 12.9, "In": 29.4, "Ga": 26.7}}, "structure": {"cell": {"a": 4.918, "b": 3.397, "c": 9.819}, "sites": [["Sc", "2e", 0.25, 0, 0.1208], ["Sc", "2e", 0.25, 0, 0.6497], ["In", "2f", 0.25, 0.5, 0.3874], ["Ga", "2f", 0.25, 0.5, 0.884]], "relaxed_in": "r²SCAN", "starting_structure": "a calculated one from the Alexandria database"}, "ground_state": {"method": "r²SCAN", "program": "our DFT code", "energy_above_hull_meV_per_atom": 66, "magnetic_order": "antiferromagnetic", "kind_of_order_is_decided_in_this_method": false}, "notes_on_the_results": {"notes": ["The remaining notes are on the crystal's structure and ground state.", "The magnetic order is undecided, since the lowest states are too close to rank with confidence. Only some starts reach its moments, and DFT often gives such a metal moments that the real one lacks, so this one's may not be real."]}, "run_times": {"this_property": ["Our DFT code, r²SCAN single point with Bader charges (16 atoms, 280 k-points, spin-polarised): 49 s on 16 vCPUs (AMD EPYC)."]}}